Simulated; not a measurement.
{"formula": "PdCu4Ag", "space_group": "Cmmm", "property": "electric field gradients and quadrupole couplings", "method": {"name": "r²SCAN", "program": "our DFT code", "known_error": "In our tests on 74 crystals, 83 quadrupole couplings of various elements lay typically 10% from the measured ones, and within 25% four times in five, though small ones can be far off."}, "notes": ["The gradients are for atoms at rest. Vzz is the tensor's principal value of largest size. A coupling is the size of eQVzz/h, for the isotope's tabulated quadrupole moment Q (Stone, IAEA, INDC(NDS)-0833, 2021). A site's number counts its element's sites in the structure's order.", "The gradient at Pd is what is left of large parts that cancel. In our repeats of gradients over 0.3 × 10²¹ V/m² that passed our other checks, our DFT code's and VASP's sizes differed by over a quarter at 3 of 36 sites of Pd and 12 of 55 of Pt."], "caution": "Some of these results are doubtful; see the notes after them.", "values": {"sites": {"Pd": {"Vzz_1e21_V_per_m2": 0.98, "asymmetry": 0.15, "isotope": "105Pd", "quadrupole_coupling_size_MHz": 15.7, "highest_NQR_line_MHz": 4.69}, "Cu1": {"Vzz_1e21_V_per_m2": 1.23, "asymmetry": 0.11, "Vzz_axis": "along c", "isotope": "63Cu", "quadrupole_coupling_size_MHz": 6.56, "highest_NQR_line_MHz": 3.29}, "Cu2": {"Vzz_1e21_V_per_m2": 0.93, "asymmetry": 0.67, "Vzz_axis": "along a", "isotope": "63Cu", "quadrupole_coupling_size_MHz": 4.94, "highest_NQR_line_MHz": 2.65}, "Ag": {"Vzz_1e21_V_per_m2": 3.95, "asymmetry": 0.01}}}, "structure": {"cell": {"a": 3.881, "b": 10.372, "c": 3.878}, "sites": [["Pd", "2a", 0, 0, 0], ["Cu", "4i", 0, 0.3237, 0], ["Cu", "4j", 0, 0.1752, 0.5], ["Ag", "2c", 0.5, 0, 0.5]], "relaxed_in": "r²SCAN", "starting_structure": "a calculated one from the Alexandria database"}, "ground_state": {"method": "r²SCAN", "program": "our DFT code", "energy_above_hull_meV_per_atom": 58, "magnetic_order": "none"}, "notes_on_the_results": {"notes": ["By Löwdin's projections, Cu1's d orbitals hold 9.81 electrons, and dxy + dx²−y² − (dxz + dyz)/2 − dz² is 0.00, with z along the axis of Vzz; Cu2's d orbitals hold 9.81 electrons, and dxy + dx²−y² − (dxz + dyz)/2 − dz² is 0.00, with z along the axis of Vzz. These counts move charge from anions to cations, so they compare only between sites with like neighbours, and to about 0.03 electron. A positive imbalance makes Vzz more positive, but uneven p orbitals, which aren't counted, often outweigh it.", "At Pd and Ag, a coarser mesh of k-points may change the gradient by up to a quarter, or by 0.04 × 10²¹ V/m² where it is small.", "The remaining notes are on the crystal's structure and ground state.", "The crystal's relaxation moved far from the starting structure."]}, "run_times": {"this_property": ["Our DFT code, r²SCAN single point with electric field gradients (6 atoms, 4,992 k-points): 29 s on 16 vCPUs (Intel Xeon).", "Our DFT code, r²SCAN single point with electric field gradients (6 atoms, 2,304 k-points): 98 s on 4 vCPUs (Intel Xeon).", "Our DFT code, r²SCAN single point (6 atoms, 1,120 k-points): 73 s on 4 vCPUs (Intel Xeon).", "Together these used 19 vCPU-minutes."]}}